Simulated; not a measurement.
{"formula": "MgSiO3", "space_group": "R-3", "property": "relaxed structure and ground state", "method": {"name": "PBE+D3", "program": "dft", "in_general": "The crystal is relaxed with density functional theory in a plane-wave PAW code, using PBE+D3, with spin. That is PBE, a GGA functional, with the D3(BJ) correction for dispersion forces. DFT starts from a learned potential's guess (PET-MAD or PET-OMat) where that lies near the starting structure, and from the starting structure too where the guess goes far. A few collinear magnetic orders are tried wherever a moment survives, and the relaxation keeps the starting symmetry unless such an order lowers it. All this is at 0 K, for perfectly ordered crystals, without zero-point energy, spin–orbit coupling or a Hubbard U."}, "values": {"volume_Å3_per_atom": 8.85, "density_g_per_cm3": 3.77, "formation_energy_eV_per_atom": -2.803, "band_gap_eV": 6.09, "least_direct_gap_eV": 6.2, "magnetic_order": "none"}, "structure": {"cell": {"a": 4.751, "c": 13.587}, "sites": [["Mg", "6c", 0, 0, 0.1399], ["Si", "6c", 0, 0, 0.3423], ["O", "18f", 0.0113, 0.3807, 0.926]], "relaxed_in": "PBE+D3", "starting_structure": "a calculated one from the Materials Project", "before_relaxation": {"space_group": "R-3", "cell": {"a": 4.787, "c": 13.729}, "sites": [["Mg", "6c", 0, 0, 0.1396], ["Si", "6c", 0, 0, 0.3421], ["O", "18f", 0.0114, 0.3815, 0.9265]]}}, "notes_on_the_results": {"notes": ["Relaxed MgSiO₃: space group R-3, 10 atoms in the primitive cell, 8.85 Å³ per atom, 3.77 g/cm³", "Neighbours: Mg has 6 O (3 at 1.99 and 3 at 2.18 Å) [MgO₆ octahedron, angles 71 to 101°]. Si has 6 O (3 at 1.77 and 3 at 1.84 Å) [SiO₆ octahedron, angles 81 to 97°]. O has 2 Si at 1.77 and 1.84 Å and 2 Mg at 1.99 and 2.18 Å. The shortest Mg–Si distance is 2.75 Å, Si–Si 2.75 Å and Mg–Mg 2.84 Å.", "Formation energy: −2.803 eV per atom, from hcp Mg (space group P6_3/mmc), Si (space group Fd-3m) and O₂ molecules.", "Magnetism: no moments survive from a start with parallel spins.", "Band gap (PBE+D3): 6.09 eV, indirect, from a point near k = (0.12, 0.15, 0.06) to Γ. The least direct gap is 6.20 eV, at Γ. Here k is in the reciprocal axes of the conventional cell."]}, "run_times": {"this_calculation": ["PBE+D3 single point, 2 runs (10 atoms): 5 s (100 k-points, spin-polarised) and 6 s (448 k-points) on 4 vCPUs (Intel Xeon).", "PBE+D3 relaxation (10 atoms, 100 k-points, 6 steps): 10 s on 4 vCPUs (Intel Xeon).", "PBE+D3 single point with band energies, 3 runs (10 atoms, 100 k-points): from 2 s (bands at 32 k-points) to 10 s (bands at 139 k-points) on 4 vCPUs, summing to 14 s.", "s-dftd3, D3 dispersion energies at several volumes (10 atoms): 1 s on 4 vCPUs (Intel Xeon).", "Together these used 2.4 vCPU-minutes."]}}